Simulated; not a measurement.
{"formula": "PtTlH4", "space_group": "C2/c", "property": "relaxed structure and formation energy", "method": {"name": "r²SCAN", "program": "our DFT code", "known_error": "On layered and molecular crystals in our tests, it missed measured formation enthalpies by 0.09 eV per atom on average, and without dispersion forces made volumes 4% too large. Its competing phases and elements may have used any of our builds. Put on one zero, their energies agreed within 0.13 meV per atom in nine of ten, but about one magnetic run in fifty ended in another state."}, "notes": ["The values with spin–orbit coupling rest on a further run, with no atom moved. All the others leave it out. In our tests on six compounds, our DFT code and VASP differed by 0.01 eV per atom on average in the coupling's effect on the formation energy.", "The hull is built from a list of measured and predicted phases of these elements, in the same method. Most of those were relaxed by a learned potential and then loosely by DFT, which in a few left the potential's cell as it was.", "In our tests the cohesive energies of 22 transition metals missed by 0.4 eV per atom on average, and a compound carries its elements' errors in proportion.", "Without spin–orbit coupling, which lowers free atoms of Tl, Pb, Bi and Po, the cohesive energy is too high.", "The states at the Fermi level are averaged over about 0.1 eV.", "The formation energy leaves out zero-point energy, which matters with so much hydrogen.", "A label such as H1 counts that element's sites, in the structure's order.", "The formation energy is relative to fcc Pt, hcp Tl and H₂ molecules.", "Our list of phases has no other structure of this formula, so none was compared."], "caution": "Some of these results are doubtful; see the notes after them.", "values": {"formation_energy_eV_per_atom": 0.012, "energy_above_hull_meV_per_atom": 75, "cohesive_energy_eV_per_atom": 2.84, "band_gap_eV": 0.0, "states_at_fermi_level_per_eV_per_atom": 0.04, "unenhanced_sommerfeld_coefficient_mJ_per_K2_per_mol_of_atoms": 0.1, "density_g_per_cm3": 7.92, "volume_Å3_per_atom": 14.09, "magnetic_order": "none", "formation_energy_with_spin_orbit_eV_per_atom": 0.039, "band_gap_with_spin_orbit_eV": 0.0, "states_at_fermi_level_with_spin_orbit_per_eV_per_atom": 0.04, "dimensions_of_bonding": 2, "is_polar": false, "nearest_neighbours_Å": {"Pt–H": 1.65, "Tl–H": 2.46}, "neighbours": {"Pt": "6 H (2 at 1.65, 2 at 1.67 and 2 at 1.92 Å) and 2 Pt at 2.77 Å (Pt–Pt–Pt 155°)", "Tl": "4 H (2 at 2.46 and 2 at 2.63 Å) [TlH₄, all to one side, with angles of 66, 68 and 124°]", "H1": "2 Pt at 1.67 and 1.92 Å (101° apart)", "H2": "1 Pt at 1.65 Å and 2 Tl at 2.46 and 2.63 Å"}, "shortest_distances_of_other_pairs_Å": {"Pt–Tl": 3.47}, "lowest_mixture_of_other_formulas": [{"formula": "H2", "share_of_atoms": 0.667}, {"formula": "PtTl", "space_group": "P6_3/mmc", "share_of_atoms": 0.333, "formation_energy_eV_per_atom": -0.188, "structure_is_from": "OQMD"}], "energy_above_that_mixture_meV_per_atom": 75}, "structure": {"cell": {"a": 5.739, "b": 11.192, "c": 5.415, "beta": 103.51}, "sites": [["Pt", "4e", 0, 0.0265, 0.25], ["Tl", "4e", 0, 0.353, 0.25], ["H", "8f", 0.0112, 0.102, 0.988], ["H", "8f", 0.2057, 0.4629, 0.675]], "relaxed_in": "r²SCAN", "before_relaxation": {"source": "a calculated one from the Alexandria database", "space_group": "C2/c", "cell": {"a": 6.733, "b": 9.126, "c": 5.386, "beta": 102.92}, "sites": [["Pt", "4e", 0, 0.051, 0.25], ["Tl", "4e", 0, 0.3741, 0.25], ["H", "8f", 0.0066, 0.1168, 0.9584], ["H", "8f", 0.246, 0.4371, 0.677]]}}, "notes_on_the_results": {"notes": ["DFT reaches this structure both by itself and after a learned potential has taken the relaxation's first steps. No distortion of lower symmetry was looked for, except any that an order of spins or orbitals brings, so the crystal may be unstable against one.", "The crystal's relaxation moved far from the starting structure.", "Through its 6 H, Pt shares edges with 2 Pt, and corners with 4 Tl. Through its 4 H, Tl shares edges with 2 Tl, and corners with 4 Pt.", "The strongest bonds, judged by their lengths, form layers, and the shortest contact between those is Tl–H at 3.15 Å. Between atoms other than H it is Pt–Tl at 3.65 Å.", "No moments survive from a start with parallel spins.", "It has no gap, as the valence and conduction bands overlap, by at least 0.47 eV.", "With spin–orbit coupling it has no gap, as the valence and conduction bands overlap by at least 0.35 eV. Without it there is none, as they overlap by at least 0.47 eV. The two overlaps come from different k-points, so a change in them needn't all be the coupling's."]}, "run_times": {"relaxation_and_ground_state": ["The learned potential PET-MAD, first guess at the structure, which DFT may not use (12 atoms): 13 s on 4 vCPUs (Intel Xeon).", "Our DFT code, r²SCAN single point, 3 runs (12 atoms): from 11 s (64 k-points, spin-polarised) to 16 s (192 k-points, light settings) on 4 vCPUs (Intel Xeon), summing to 38 s.", "Our DFT code, r²SCAN single point (12 atoms, 192 k-points, spin-polarised, light settings): 6 s on 16 vCPUs (Intel Xeon).", "Our DFT code, r²SCAN relaxation, 4 runs (12 atoms): from 9 s (96 k-points, 8 steps) to 21 s (240 k-points, 10 steps) on 16 vCPUs, summing to 54 s.", "Our DFT code, r²SCAN single point with band energies, 4 runs (12 atoms, 270 k-points): from 7 s (bands at 30 k-points) to 63 s (bands at 1,315 k-points) on 16 vCPUs (Intel Xeon), summing to 98 s.", "Our DFT code, r²SCAN single point with density of states (12 atoms, 135 k-points, 1,080-point k-mesh for the density of states): 5 s on 16 vCPUs (AMD EPYC).", "Our DFT code, r²SCAN+SOC single point with density of states (12 atoms, 135 k-points, 1,080-point k-mesh for the density of states): 2.0 min on 16 vCPUs (Intel Xeon).", "Our DFT code, r²SCAN+SOC single point with band energies (12 atoms, 135 k-points, bands at 12 k-points): 13 s on 16 vCPUs (Intel Xeon).", "Together these used 82 vCPU-minutes."]}}